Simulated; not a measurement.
{"formula": "BaAg2SnS4", "space_group": "I222", "property": "Raman spectrum", "method": {"name": "harmonic modes at Γ, from force constants, Born charges and Raman tensors by perturbation theory in r²SCAN, with Placzek's formula for a powder's areas at 532 nm and 300 K, off resonance", "program": "The DFT code, with our own scripts for the modes, their symmetries and their areas", "known_error": "In our tests on 40 insulators, half of 110 measured Raman lines were met within 1.4%, and nine in ten within 7%; the line of largest area was the one that is measured strongest in 8 of 10 crystals (whose spectra we took from memory), and no efficiency was set against a measured one."}, "notes": ["Strongest means of largest area. Widths aren't calculated, and a narrow line may stand taller.", "Only a few kinds of bond are examined in naming a mode's motion, so it may also stretch others.", "The values leave out spin–orbit coupling.", "The remaining notes are on the crystal's structure and ground state.", "r²SCAN puts Cu's and Ag's filled d levels too high, so such a compound's gap is typically 0.6 to 1.1 eV too narrow, and can close."], "caution": "Some of these results are doubtful; see the notes after them.", "values": {"lines_allowed_by_symmetry": 21, "strongest_line_cm-1": 330, "strongest_line_percent_of_area": 47, "strongest_line_efficiency_1e-9_per_cm_per_sr": 3700, "total_efficiency_1e-9_per_cm_per_sr": 8000, "lines": [{"frequency_cm-1": 46, "symmetry": "B3", "area_percent_of_strongest": null, "kinetic_energy_and_motion": "Ag 75%, Ba 21%"}, {"frequency_cm-1": 53, "symmetry": "B2", "area_percent_of_strongest": 3, "kinetic_energy_and_motion": "Ag 66%"}, {"frequency_cm-1": 54, "symmetry": "B1", "area_percent_of_strongest": 5, "kinetic_energy_and_motion": "Ag 62%, Ba 25%"}, {"frequency_cm-1": 57, "symmetry": "B3", "area_percent_of_strongest": 13, "kinetic_energy_and_motion": "Ba 44%, Ag 34%"}, {"frequency_cm-1": 59, "symmetry": "A", "area_percent_of_strongest": 18, "kinetic_energy_and_motion": "Ag 100%"}, {"frequency_cm-1": 68, "symmetry": "B2", "area_percent_of_strongest": 3, "kinetic_energy_and_motion": "Ba 45%, Ag 28%, S 19%"}, {"frequency_cm-1": 86, "symmetry": "B2", "area_percent_of_strongest": 4, "kinetic_energy_and_motion": "Ag 44%, Sn 32%"}, {"frequency_cm-1": 99, "symmetry": "B1", "area_percent_of_strongest": "<1", "kinetic_energy_and_motion": "Ba 48%, Sn 36%"}, {"frequency_cm-1": 117, "symmetry": "B3", "area_percent_of_strongest": 5, "kinetic_energy_and_motion": "Sn 45%, Ag 25%, S 24%"}, {"frequency_cm-1": 142, "symmetry": "B3", "area_percent_of_strongest": 2, "kinetic_energy_and_motion": "S 82%"}, {"frequency_cm-1": 146, "symmetry": "B2", "area_percent_of_strongest": 1, "kinetic_energy_and_motion": "S 88%"}, {"frequency_cm-1": 161, "symmetry": "A", "area_percent_of_strongest": "<1", "kinetic_energy_and_motion": "S 100%"}, {"frequency_cm-1": 176, "symmetry": "B1", "area_percent_of_strongest": 2, "kinetic_energy_and_motion": "S 77%, Sn 19%"}, {"frequency_cm-1": 213, "symmetry": "A", "area_percent_of_strongest": 30, "kinetic_energy_and_motion": "S 100%; stretches Ag–S"}, {"frequency_cm-1": 232, "symmetry": "B1", "area_percent_of_strongest": 6, "kinetic_energy_and_motion": "S 99%; stretches Ag–S"}, {"frequency_cm-1": 255, "symmetry": "B2", "area_percent_of_strongest": 4, "kinetic_energy_and_motion": "S 67%, Ag 25%; stretches Ag–S"}, {"frequency_cm-1": 257, "symmetry": "B3", "area_percent_of_strongest": 5, "kinetic_energy_and_motion": "S 73%, Ag 26%; stretches Ag–S"}, {"frequency_cm-1": 330, "symmetry": "A", "area_percent_of_strongest": 100, "kinetic_energy_and_motion": "S 100%; stretches Sn–S"}, {"frequency_cm-1": 343, "symmetry": "B1", "area_percent_of_strongest": 2, "kinetic_energy_and_motion": "S 81%, Sn 19%; stretches Sn–S"}, {"frequency_cm-1": 346, "symmetry": "B2", "area_percent_of_strongest": 3, "kinetic_energy_and_motion": "S 81%, Sn 18%; stretches Sn–S"}, {"frequency_cm-1": 348, "symmetry": "B3", "area_percent_of_strongest": 3, "kinetic_energy_and_motion": "S 82%, Sn 18%; stretches Sn–S"}], "optical_modes_by_where_symmetry_allows_them": {"Raman": "4A", "Raman and infrared": "5B1 + 6B2 + 6B3"}, "mean_electronic_permittivity": 5.96}, "structure": {"cell": {"a": 6.862, "b": 7.232, "c": 8.188}, "sites": [["Ag", "4i", 0, 0, 0.3134], ["Ba", "2b", 0.5, 0, 0], ["Sn", "2d", 0, 0.5, 0], ["S", "8k", 0.2031, 0.3088, 0.1701]], "relaxed_in": "r²SCAN", "starting_structure": "a measured one from the Crystallography Open Database"}, "ground_state": {"method": "r²SCAN", "program": "dft", "energy_above_hull_meV_per_atom": 0, "magnetic_order": "none"}, "notes_on_the_results": {"notes": ["Its lines under 50 cm⁻¹ aren't counted among the strongest, in the shares or in the efficiencies. They lie close to the laser's own line, and their areas go nearly as the inverse square of an unsure frequency. As calculated, and in percent of the strongest line above 50 cm⁻¹, the area is 27 at 46 cm⁻¹.", "In the vibration at 330 cm⁻¹, with the largest move of an atom taken as 0.1 Å, the first-order changes of length include +0.10 Å for Sn–S (2.41 Å long), −0.04 to −0.02 Å for Ag–S (2.47 to 2.88 Å long, and changing most at 2.88) and −0.05 to 0.00 Å for Ba–S (3.33 to 3.34 Å long).", "With a least direct gap of only 1.30 eV in r²SCAN, the Raman strengths are rough, and in our test a gap of 1.2 eV gave ZnO the wrong strongest line. They grow fast as a gap narrows, so any error in the gap shows in them, and a laser of 2.33 eV that is near the real gap, or above it, gives other strengths, by resonance.", "Polar modes are given at their transverse frequencies, with only the Raman area that is scattered within about 15 cm⁻¹ of those. Their longitudinal and oblique waves scatter at other frequencies, up to 368 cm⁻¹, and are left out of the lines, the total and the shares.", "A separate calculation of its harmonic spectrum, by frozen waves, found no imaginary mode at its own wavevectors."]}, "run_times": {"this_property": ["r²SCAN DFPT Γ-point phonons, permittivity and Born charges with their ground state (8 atoms, 5×5×5 k-mesh, further k-points of its own for the field's response): 50 s on 16 vCPUs (AMD EPYC).", "r²SCAN DFPT Raman tensors and χ⁽²⁾ with their ground state (8 atoms, 4×4×4 k-mesh, 6×6×6 k-mesh for the density and further k-points of its own for the field's response): 2.6 min on 16 vCPUs (AMD EPYC).", "Together these used 55 vCPU-minutes."]}}